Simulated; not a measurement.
{"formula": "Ba2AgAu4Si3", "space_group": "P-4m2", "property": "Bader charges", "method": {"name": "r²SCAN, with Bader's analysis of the density", "program": "our DFT code", "known_error": "In our tests on over 100 crystals, our DFT code's and VASP's mean charges of an element differed by 0.01 e in the median, and by about 0.3 e at most, in perchlorates, where our DFT code's match a calculation with all the electrons."}, "notes": ["Sites are numbered by element in the order of the structure's list, and are given only where an element's atoms differ by 0.05 e or more.", "A Bader charge is not an oxidation state: in a salt it's usually smaller, and in an alloy it also counts how the atoms share the space.", "Our own script averages the atoms' charges, and gives any maximum of the density on a bond between two like atoms of a non-metal or metalloid to those atoms.", "Electrons between the atoms, as in an electride, count as an atom's unless the density has a maximum there.", "The values leave out spin–orbit coupling."], "structure": {"cell": {"a": 4.6, "c": 10.38}, "sites": [["Ba", "2g", 0, 0.5, 0.2488], ["Ag", "1a", 0, 0, 0], ["Au", "1c", 0.5, 0.5, 0.5], ["Au", "1d", 0, 0, 0.5], ["Au", "2g", 0, 0.5, 0.8626], ["Si", "1b", 0.5, 0.5, 0], ["Si", "2g", 0, 0.5, 0.6206]], "relaxed_in": "r²SCAN", "starting_structure": "a calculated one from the Alexandria database"}, "values": {"mean_charges_e": {"Ba": 1.32, "Ag": -0.01, "Au": -0.85, "Si": 0.26}, "charges_of_unlike_sites_e": {"Au1": -0.78, "Au2": -0.8, "Au3": -0.91, "Si1": 0.04, "Si2": 0.36}, "mean_basin_volumes_Å3": {"Ba": 24.3, "Ag": 19.2, "Au": 24.8, "Si": 17.6}}, "ground_state": {"method": "r²SCAN", "program": "our DFT code", "energy_above_hull_meV_per_atom": 67, "magnetic_order": "none"}, "run_times": {"this_property": ["Our DFT code, r²SCAN single point with Bader charges (10 atoms, 384 k-points): 36 s on 4 vCPUs (AMD EPYC)."]}}